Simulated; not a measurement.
{"formula": "Ce4HfO10", "space_group": "R-3m", "property": "relaxed structure and formation energy", "method": {"name": "r²SCAN", "program": "dft", "known_error": "On oxides and halides in our tests, it missed measured formation enthalpies by 0.07 eV per atom and volumes by 1% on average. Its competing phases and elements may have used any of our builds. Put on one zero, their energies agreed within 0.13 meV per atom in nine of ten, but about one magnetic run in fifty ended in another state."}, "notes": ["A learned potential took the relaxation's first steps, and DFT finished it. No distortion of lower symmetry was looked for, except any that an order of spins or orbitals brings, so the crystal may be unstable against one.", "The values with spin–orbit coupling rest on a further run, with no atom moved. All the others leave it out.", "The hull is built from a list of measured and predicted phases of these elements, in the same method. Most of those were relaxed by a learned potential and then loosely by DFT, which in a few left the potential's cell as it was.", "In our tests the cohesive energies of 22 transition metals missed by 0.4 eV per atom on average, and a compound carries its elements' errors in proportion.", "A label such as Ce1 counts that element's sites, in the structure's order.", "The formation energy is relative to fcc Ce, hcp Hf and O₂ molecules.", "Our list of phases has no other structure of this formula, so none was compared.", "The gap in r²SCAN is typically 20 to 30% too narrow, by our tests."], "values": {"formation_energy_eV_per_atom": -3.696, "energy_above_hull_meV_per_atom": 38, "cohesive_energy_eV_per_atom": 7.07, "band_gap_eV": 1.86, "gap_is_direct": false, "least_direct_gap_eV": 1.9, "density_g_per_cm3": 7.74, "volume_Å3_per_atom": 12.86, "magnetic_order": "none", "formation_energy_with_spin_orbit_eV_per_atom": -3.699, "band_gap_with_spin_orbit_eV": 1.78, "least_direct_gap_with_spin_orbit_eV": 1.82, "dimensions_of_bonding": 3, "is_polar": false, "nearest_neighbours_Å": {"Hf–O": 2.12, "Ce–O": 2.32}, "neighbours": {"Ce1 and Ce2": "8 O at 2.32 to 2.39 Å [CeO₈ cube]", "Hf": "8 O (2 at 2.12 and 6 at 2.28 Å) [HfO₈ cube]", "O1": "1 Hf at 2.12 Å and 3 Ce at 2.34 Å", "O2, O3 and O5": "4 Ce at 2.33 to 2.39 Å", "O4": "3 Hf at 2.28 Å and 1 Ce at 2.32 Å"}, "shortest_distances_of_other_pairs_Å": {"Ce–Hf": 3.67, "Ce–Ce": 3.8, "Hf–Hf": 3.8}, "lowest_mixture_of_other_formulas": [{"formula": "CeO2", "space_group": "Fm-3m", "share_of_atoms": 0.8, "formation_energy_eV_per_atom": -3.718, "structure_is_from": "the Materials Project"}, {"formula": "HfO2", "space_group": "P2_1/c", "share_of_atoms": 0.2, "formation_energy_eV_per_atom": -3.802, "structure_is_from": "the Materials Project"}], "energy_above_that_mixture_meV_per_atom": 38}, "structure": {"cell": {"a": 3.801, "c": 46.272}, "sites": [["Ce", "6c", 0, 0, 0.201], ["Ce", "6c", 0, 0, 0.3968], ["Hf", "3a", 0, 0, 0], ["O", "6c", 0, 0, 0.0458], ["O", "6c", 0, 0, 0.1496], ["O", "6c", 0, 0, 0.2527], ["O", "6c", 0, 0, 0.3467], ["O", "6c", 0, 0, 0.4484]], "relaxed_in": "r²SCAN", "before_relaxation": {"source": "a calculated one from the Alexandria database", "space_group": "R-3m", "cell": {"a": 3.818, "c": 46.471}, "sites": [["Ce", "6c", 0, 0, 0.2011], ["Ce", "6c", 0, 0, 0.3967], ["Hf", "3a", 0, 0, 0], ["O", "6c", 0, 0, 0.0457], ["O", "6c", 0, 0, 0.1495], ["O", "6c", 0, 0, 0.2528], ["O", "6c", 0, 0, 0.3465], ["O", "6c", 0, 0, 0.4484]]}}, "notes_on_the_results": {"notes": ["Through its 8 O, Ce1 shares edges with 12 Ce. Through its 8 O, Ce2 shares edges with 9 Ce and 3 Hf. Through its 8 O, Hf shares edges with 6 Ce and 6 Hf.", "No moments survive from a start with parallel spins.", "The band gap is indirect, from a point near k = (0.33, 0.33, 0) to the zone-boundary point k = (0, 0.5, 1). The least direct gap lies at a point near k = (0.33, 0.33, 0). Here k is in the reciprocal axes of the conventional cell."]}, "run_times": {"relaxation_and_ground_state": ["The learned potential PET-MAD, first guess at the structure, which DFT may not use (15 atoms): 11 s on 4 vCPUs (AMD EPYC).", "r²SCAN single point, 3 runs (15 atoms): from 8 s (49 k-points) to 24 s (200 k-points) on 4 vCPUs, summing to 54 s.", "r²SCAN relaxation (15 atoms, 64 k-points, 5 steps): 18 s on 4 vCPUs (AMD EPYC).", "r²SCAN single point with band energies, 3 runs (15 atoms, 64 k-points): from 9 s (bands at 19 k-points) to 14 s (bands at 52 k-points) on 4 vCPUs (AMD EPYC), summing to 34 s.", "r²SCAN+SOC single point with band energies (15 atoms, 49 k-points, bands at 10 k-points): 14 s on 16 vCPUs (Intel Xeon).", "Together these used 12 vCPU-minutes."]}}